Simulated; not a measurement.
{"formula": "CaLa3Ru", "space_group": "Pmmm", "property": "electric field gradients and quadrupole couplings", "method": {"name": "r²SCAN", "program": "dft", "known_error": "In our tests on 74 crystals, 83 quadrupole couplings of various elements lay typically 10% from the measured ones, and within 25% four times in five, though small ones can be far off."}, "notes": ["The gradients are for atoms at rest. Vzz is the tensor's principal value of largest size. A coupling is the size of eQVzz/h, for the isotope's tabulated quadrupole moment Q (Stone, IAEA, INDC(NDS)-0833, 2021). A site's number counts its element's sites in the structure's order."], "caution": "Some of these results are doubtful; see the notes after them.", "structure": {"cell": {"a": 4.111, "b": 5.658, "c": 7.952}, "sites": [["Ca", "1a", 0, 0, 0], ["La", "1c", 0, 0, 0.5], ["La", "2t", 0.5, 0.5, 0.2581], ["Ru", "1g", 0, 0.5, 0.5]], "relaxed_in": "r²SCAN", "starting_structure": "a calculated one from the Alexandria database"}, "values": {"sites": {"Ca": {"Vzz_1e21_V_per_m2": -1.31, "asymmetry": 0.74, "isotope": "43Ca", "quadrupole_coupling_size_MHz": 1.29, "highest_NQR_line_MHz": 0.261}, "La1": {"Vzz_1e21_V_per_m2": -3.21, "asymmetry": 0.52, "Vzz_axis": "along b (towards a neighbouring Ru)", "isotope": "139La", "quadrupole_coupling_size_MHz": 16.0, "highest_NQR_line_MHz": 3.32}, "La2": {"Vzz_1e21_V_per_m2": 5.11, "asymmetry": 0.41, "Vzz_axis": "along c", "isotope": "139La", "quadrupole_coupling_size_MHz": 25.4, "highest_NQR_line_MHz": 5.36}, "Ru": {"Vzz_1e21_V_per_m2": -0.66, "asymmetry": 0.78, "isotope": "101Ru", "quadrupole_coupling_size_MHz": 7.36, "highest_NQR_line_MHz": 2.02}}}, "ground_state": {"method": "r²SCAN", "program": "dft", "energy_above_hull_meV_per_atom": 53, "magnetic_order": "none"}, "notes_on_the_results": {"notes": ["At Ca and Ru, a coarser mesh of k-points may change the gradient by up to a quarter, or by 0.04 × 10²¹ V/m² where it is small."]}, "run_times": {"this_property": ["r²SCAN single point with electric field gradients (5 atoms, 2,156 k-points): 9 s on 16 vCPUs (AMD EPYC).", "r²SCAN single point with electric field gradients (5 atoms, 1,008 k-points): 39 s on 4 vCPUs (Intel Xeon).", "Together these used 5.0 vCPU-minutes."]}}